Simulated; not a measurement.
{"series": "CCHCHCHC* → CHCHCHC* + C* on Ru(0001)", "what_changes": "the layer that covers the face", "about": "These values are gathered from the members' own records, and the series may have further members that aren't given here. A pair of members is compared in the methods that have both. The methods disagree on it if two put it in opposite orders, each by more than any stated margin, and it's otherwise too close to tell if one is within that margin. Signs are counted likewise. A percentage is null where the mean size is within the margin. Agreement between methods doesn't show that they're right.", "quantities": [{"quantity": "the top above the reactants, in eV", "methods_and_checks": ["Plane-wave PAW DFT. rev-vdW-DF2 made the structures and vibrations, from starts that learned potentials proposed, and r²SCAN+rVV10, optB88-vdW and RPBE are single points on those structures. optB88-vdW is close kin to rev-vdW-DF2, so their agreement shows little. RPBE has no dispersion, so it binds large fragments too weakly, to the slab and to each other. A star marks what is adsorbed. Energies are electronic, with no zero-point energy unless they say so. PET-MAD ran with D3 dispersion. A covered cell keeps its whole layer, and no barrier to getting through that is counted. Against 15 barriers of small molecules on Ru, Rh, Ir and NiAl, derived from measurements (three are those of functionals that match molecular beams, one of them RPBE), the mean absolute error was 0.41 eV (46% of the mean size) in rev-vdW-DF2, 0.50 (55%) in r²SCAN+rVV10, 0.35 (39%) in optB88-vdW and 0.16 (18%) in RPBE. On average rev-vdW-DF2 put the 7 from the gas 0.56 eV (77%) too low, the 5 splittings on the surface 0.29 eV (31%) too low and the 3 recombinations 0.28 eV (22%) too high. In rev-vdW-DF2, 29 differences between them of over 0.2 eV (0.87 on average) were 58% off, and 86% had the right sign. So rev-vdW-DF2 missed our pass mark (0.2 eV and 25%, with differences under 50% off and 85% right in sign). RPBE met it. Trends between faces are barely tested. No measured case had a halogen, a precursor or a large ligand, or was on Mo or a silicide. That check is of clean faces. Among spectators only two values were checked, water's binding among O on Ru and CO's barrier to burning among O on Rh (with 0.44 of a layer, against the measured 0.5), and the mean absolute error was 0.18 eV (20% of the mean size) in rev-vdW-DF2, 0.33 (37%) in r²SCAN+rVV10, 0.18 (21%) in optB88-vdW and 0.27 (30%) in RPBE. These are too few for a pass."], "members": [{"member": "none", "rev-vdW-DF2": 1.68, "r²SCAN+rVV10": 1.73, "optB88-vdW": 1.66, "RPBE": 1.67}, {"member": "N*, 4 in the cell, or 3.9 a nm²", "note": "Its own record lists doubts. ", "rev-vdW-DF2": 1.86, "r²SCAN+rVV10": 1.92, "optB88-vdW": 1.84, "RPBE": 1.85}, {"member": "O*, 10 in the cell, or 9.8 a nm²", "note": "Its own record lists doubts.", "rev-vdW-DF2": 2.66, "r²SCAN+rVV10": 2.58, "optB88-vdW": 2.77, "RPBE": 3.08}], "agreement": {"margin": 0.05, "all methods but RPBE": {"on_each_member's_sign": {"agree": 3, "disagree": 0}, "on_each_pair's_order": {"agree": 3, "disagree": 0}}, "all methods": {"on_each_member's_sign": {"agree": 3, "disagree": 0}, "on_each_pair's_order": {"agree": 3, "disagree": 0}}, "r²SCAN+rVV10 against rev-vdW-DF2": {"on_each_member's_sign": {"agree": 3, "disagree": 0}, "on_each_pair's_order": {"agree": 3, "disagree": 0}, "mean_difference": 0.01, "mean_absolute_difference_as_percent_of_the_mean_size": 3.1, "mean_absolute_difference_in_changes_between_members_as_percent_of_their_mean_size": 14.3}, "optB88-vdW against rev-vdW-DF2": {"on_each_member's_sign": {"agree": 3, "disagree": 0}, "on_each_pair's_order": {"agree": 3, "disagree": 0}, "mean_difference": 0.0233, "mean_absolute_difference_as_percent_of_the_mean_size": 2.4, "mean_absolute_difference_in_changes_between_members_as_percent_of_their_mean_size": 13.3}, "RPBE against rev-vdW-DF2": {"on_each_member's_sign": {"agree": 3, "disagree": 0}, "on_each_pair's_order": {"agree": 3, "disagree": 0}, "mean_difference": 0.133, "mean_absolute_difference_as_percent_of_the_mean_size": 7.1, "mean_absolute_difference_in_changes_between_members_as_percent_of_their_mean_size": 43.9}}}]}